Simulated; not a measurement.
{"formula": "AgCd2InSe4", "space_group": "I-42m", "property": "second-order optical susceptibility", "method": {"name": "r²SCAN perturbation theory to third order, for the electrons at low frequency with the ions held, on the structure from r²SCAN+rVV10", "program": "The DFT code, with our own scripts for the figures over directions", "known_error": "The error of these figures isn't known, since our tests against measurement counted no such run."}, "notes": ["The response has local fields but no excitons, and keeps r²SCAN's own gap, which is about 0.7 eV on its k-mesh, though a mesh can miss the band edges.", "A direction in square brackets is a lattice vector's.", "The remaining notes are on the crystal's structure and ground state.", "r²SCAN+rVV10 puts Cu's and Ag's filled d levels too high, so such a compound's gap is typically 0.6 to 1.1 eV too narrow, and can close."], "caution": "Some of these results are doubtful; see the notes after them.", "values": {"powder_d_pm_per_V": null, "largest_d_with_pump_and_harmonic_polarised_alike_pm_per_V": null}, "structure": {"cell": {"a": 6.115, "c": 11.978}, "sites": [["Ag", "2a", 0, 0, 0], ["Cd", "4d", 0, 0.5, 0.25], ["In", "2b", 0, 0, 0.5], ["Se", "8i", 0.2468, 0.2468, 0.3769]], "relaxed_in": "r²SCAN+rVV10", "starting_structure": "a calculated one from the Alexandria database"}, "ground_state": {"method": "r²SCAN+rVV10", "program": "dft", "energy_above_hull_meV_per_atom": 1, "magnetic_order": "none"}, "notes_on_the_results": {"notes": ["This run failed a check, so its figures are only in these notes, as calculated, and aren't given as values. In r²SCAN+rVV10 the least direct gap is only 0.64 eV, under our limit of 0.7 eV, below which a response of third order depends strongly on the gap, and may not be converged.", "d = χ⁽²⁾/2 in pm/V, with x, y and z along a, b and c: d₁₄ = −42.9, and symmetry gives the rest.", "Kurtz and Perry's root mean square over orientations, as for a powder, is 36.2 pm/V. With the pump and its harmonic polarised alike, d reaches 49.5 pm/V, along [221].", "The electrons' refractive index at low frequency is 2.705 for light polarised across c and 2.708 along it. Miller's ratio, the powder's d over the cube of the mean susceptibility of 6.32, is 0.143 pm/V. The run bounds its own numerical error at 0.04 pm/V in an entry of d."]}, "run_times": {"this_property": ["r²SCAN DFPT Raman tensors and χ⁽²⁾ with their ground state (8 atoms, 4×4×4 k-mesh, 7×7×7 k-mesh for the density and further k-points of its own for the field's response): 12 min on 16 vCPUs (AMD EPYC)."]}}